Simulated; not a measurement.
{"formula": "MoRuSi", "space_group": "Pnma", "property": "band gap", "method": {"name": "HSE06, without phonons or spin–orbit coupling", "program": "dft", "known_error": "In our tests HSE06 closed several narrow gaps, of up to 0.3 eV, and an optical one of 0.75 eV. A zero can also be false where the real crystal has a lower symmetry."}, "values": {"band_gap_eV": 0.0}, "structure": {"cell": {"a": 6.242, "b": 3.758, "c": 7.127}, "sites": [["Mo", "4c", 0.0228, 0.25, 0.1751], ["Ru", "4c", 0.1479, 0.25, 0.561], ["Si", "4c", 0.2682, 0.25, 0.8764]], "relaxed_in": "r²SCAN", "starting_structure": "a calculated one from the Alexandria database"}, "ground_state": {"method": "r²SCAN", "program": "dft", "energy_above_hull_meV_per_atom": 55, "band_gap_eV": 0.0, "magnetic_order": "none"}, "run_times": {"this_property": ["HSE06 single point with band energies (12 atoms, 108 k-points, bands at 15 k-points): 41 s on 16 vCPUs (AMD EPYC)."]}}